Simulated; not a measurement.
{"formula": "VAtO5", "space_group": "Cc", "property": "relaxed structure and formation energy", "method": {"name": "r²SCAN+rVV10", "program": "our DFT code", "known_error": "On layered crystals in our tests, it missed measured formation enthalpies by 0.08 eV per atom and volumes by 1.9% on average."}, "notes": ["DFT took every step of the relaxation. No distortion of lower symmetry was looked for, except any that an order of spins or orbitals brings, so the crystal may be unstable against one.", "The values with spin–orbit coupling rest on a further run, with no atom moved. All the others leave it out. In our tests on six compounds, our DFT code and VASP differed by 0.01 eV per atom on average in the coupling's effect on the formation energy.", "The hull is built from a list of measured and predicted phases of these elements, in the same method. Most of those were relaxed by a learned potential and then loosely by DFT, which in a few left the potential's cell as it was.", "A label such as O1 counts that element's sites, in the structure's order.", "The formation energy is relative to bcc V, solid At₂ (a calculated form, as the solid has never been made) and O₂ molecules.", "Our list of phases has no other structure of this formula, so none was compared.", "Nearly all the compounds of At from which the hull is built are copies of like elements' compounds, so a missing competing phase is likelier than usual.", "Spin–orbit coupling, left out unless a result names it, is strong in At. In our r²SCAN tests it raised four astatides' formation energies by 0.2 eV per At atom, lowered KAtF₄'s by as much, and narrowed the astatides' gaps by up to 0.9 eV.", "Astatine has no stable isotope, so this crystal is radioactive.", "The gap in r²SCAN+rVV10 is typically 20 to 30% too narrow, by our tests."], "values": {"formation_energy_eV_per_atom": -1.422, "energy_above_hull_meV_per_atom": 39, "band_gap_eV": 1.73, "gap_is_direct": true, "least_direct_gap_eV": 1.73, "density_g_per_cm3": 6.02, "volume_Å3_per_atom": 13.43, "magnetic_order": "none", "formation_energy_with_spin_orbit_eV_per_atom": -1.341, "band_gap_with_spin_orbit_eV": 1.72, "least_direct_gap_with_spin_orbit_eV": 1.72, "dimensions_of_bonding": 3, "is_polar": true, "nearest_neighbours_Å": {"V–O": 1.59, "At–O": 1.86}, "neighbours": {"V": "6 O (1 at 1.59, 4 at 1.85 to 1.89 and 1 at 2.55 Å) [VO₅ square pyramid]", "At": "7 O (1 at 1.86 and 6 at 2.11 to 2.57 Å)", "O1": "1 V at 1.89 Å and 2 At at 2.11 and 2.37 Å", "O2": "2 V at 1.85 and 1.86 Å (145° apart) and 1 At at 2.41 Å", "O3": "1 V at 1.89 Å and 2 At at 2.13 and 2.30 Å", "O4": "1 V at 1.59 Å and 1 At at 2.57 Å (V–O–At 176°)", "O5": "1 At at 1.86 Å and 1 V at 2.55 Å (At–O–V 175°)"}, "shortest_distances_of_other_pairs_Å": {"V–V": 3.55}, "lowest_mixture_of_other_formulas": [{"formula": "At2O5", "space_group": "P2_1/c", "share_of_atoms": 0.5, "formation_energy_eV_per_atom": -0.415, "structure_is_by_analogy": true}, {"formula": "V2O5", "space_group": "P4/n", "share_of_atoms": 0.5, "formation_energy_eV_per_atom": -2.507, "structure_is_from": "our own calculations"}], "energy_above_that_mixture_meV_per_atom": 39}, "structure": {"cell": {"a": 9.29, "b": 6.198, "c": 7.09, "beta": 112.91}, "sites": [["V", "4a", 0, -0.0012, 0], ["At", "4a", 0.0149, 0.5416, 0.2617], ["O", "4a", 0.0462, 0.2941, 0.4779], ["O", "4a", 0.0405, 0.0705, 0.7701], ["O", "4a", 0.0334, 0.2959, 0.0626], ["O", "4a", 0.3138, 0.5084, 0.402], ["O", "4a", 0.2972, 0.0376, 0.1519]], "relaxed_in": "r²SCAN+rVV10", "before_relaxation": {"source": "a guess, made by putting other elements into another crystal's structure, with its cell estimated from like compounds, by learned potentials and a fit to DFT's volumes", "space_group": "Cc", "cell": {"a": 9.953, "b": 6.249, "c": 7.066, "beta": 111.1}, "sites": [["V", "4a", 0, 0.0031, 0], ["At", "4a", 0.023, 0.4898, 0.2719], ["O", "4a", 0.0447, 0.2925, 0.4824], ["O", "4a", 0.0479, 0.0576, 0.7818], ["O", "4a", 0.0476, 0.2929, 0.0855], ["O", "4a", 0.3265, 0.4945, 0.4136], ["O", "4a", 0.3336, 0.0138, 0.1759]]}}, "notes_on_the_results": {"notes": ["Through its 6 O, V shares edges with 2 At, and corners with 2 V (V–O–V 145°) and 4 At. Through its 7 O, At shares edges with 2 V and 2 At, and corners with 4 V.", "The crystal's strongest bonds, judged by their lengths, formed layers before its relaxation, and now form a three-dimensional network. A bond that joins them, V–O, has shortened from 3.10 to 2.55 Å.", "The V₂O₅ in the mixture lies 13 meV per atom below a measured form, which is in space group Pmmn (COD 2020756).", "No moments survive from a start with parallel spins.", "The band gap is direct, at the zone-boundary point k = (0.5, 0.5, 0). Here k is in the reciprocal axes of the conventional cell."]}, "run_times": {"relaxation_and_ground_state": ["Our DFT code, r²SCAN+rVV10 single point, 2 runs (14 atoms): 43 s (45 k-points) and 1.8 min (48 k-points, spin-polarised) on 4 vCPUs (Intel Xeon).", "Our DFT code, r²SCAN+rVV10 single point (14 atoms, 192 k-points): 22 s on 16 vCPUs (Intel Xeon).", "Our DFT code, r²SCAN+rVV10 relaxation, unconverged (14 atoms, 48 k-points, 30 steps): 11 min on 16 vCPUs (Intel Xeon).", "Our DFT code, r²SCAN+rVV10 relaxation (14 atoms, 48 k-points, 13 steps): 2.0 min on 16 vCPUs (Intel Xeon).", "Our DFT code, r²SCAN+rVV10 single point with band energies, 2 runs (14 atoms, 48 k-points): 22 s (bands at 117 k-points) and 25 s (bands at 54 k-points) on 16 vCPUs (Intel Xeon).", "Our DFT code, r²SCAN+rVV10 single point with band energies (14 atoms, 48 k-points, bands at 30 k-points): 54 s on 4 vCPUs (Intel Xeon).", "Our DFT code, r²SCAN+rVV10+SOC single point with band energies (14 atoms, 45 k-points, bands at 11 k-points): 26 s on 16 vCPUs (AMD EPYC).", "Together these used 4.2 vCPU-hours."]}}